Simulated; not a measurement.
{"conductor": "Mo (bcc)", "boundary": "Σ9 (221)[1-10] symmetric tilt boundary", "disorientation_deg": 38.9, "guest": "Sn", "series": ["The resistance that guests add to the Σ9 (221)[1-10] symmetric tilt boundary of Mo (bcc)", "The resistance that Sn adds to conductors' grain boundaries"], "method": "Landauer transmission at zero bias between two semi-infinite perfect crystals, from plane-wave PAW DFT in our DFT code, in r²SCAN, PBEsol and LAK (the meta-GGA of Lebeda, Aschebrock and Kümmel), all on one structure. The junction's potential comes from a slab of 94 atoms, with about 15 Å or more of each crystal, k-points that span 38 Å or more, a Gaussian smearing of 0.1 eV and no search for lower electronic states. Each crystal's potential comes from a bulk run of its own. The plane waves fade out smoothly around 450 eV in r²SCAN, 300 eV in PBEsol and 570 eV in LAK. The conductance per area, G, is averaged over the electrons' energies at 300 K, with the atoms at rest, and is summed over 903 inequivalent k-points in r²SCAN, which the program refined. With G₁ and G₂ the perfect crystals' ballistic conductances, the specific resistance is 1/G − (1/G₁ + 1/G₂)/2, a formula that takes the arriving electrons' directions to be randomised. 1 fΩ m² is 10⁻¹⁵ Ω m². Those sizes and methods are of the cell with 3.36 guests per nm². The clean boundary has the same cutoffs, in its own repeat.", "structure_found_by": "The clean boundary is flat, ordered and at 0 K. 2,427 trials on interatomic potentials, ranked by the learned potential PET-MAD, proposed its forms. r²SCAN relaxed the best in a periodic bicrystal, whose boundaries are about 13 Å apart, and this is the lowest that ended soundly, or the simplest that ties with it. It was then set between two perfect crystals at r²SCAN's lattice, which were held at the offset of that bicrystal's grains, and r²SCAN relaxed the 20 Å between them again, in a slab with about 7 Å or more of each. At 1.12 guests per nm², a learned potential proposed the guest's sites, r²SCAN relaxed 7 of them, and the lowest sound one was taken. Each denser cell starts from that site in a smaller repeat, with no new search, so it needn't be the lowest form at its coverage, and whether it would form wasn't calculated. Every cell was relaxed as a bicrystal with guests at one of its two boundaries, whose grains could part and slide, and then between perfect crystals as the clean one was. The guests are an ordered array, and not a random one. The dilute guest had no moment over 0.1 μB, so no cell has spin.", "tests": "On 15 ordered grain boundaries in 11 conductors, 25 Å of each crystal in the slab changed the resistance by at most 0.5%. Relaxing a region about 10 Å thicker around each of those boundaries changed its resistance by at most 2%. As a second code, SIESTA with TBtrans repeated 200 of our smaller ordered boundaries in PBEsol, on the same structures and by the same formula. Of those, 95 had a guest, and 183 were drawn at random. It gave no result on 2 more. Our DFT code's whole resistance differed from SIESTA's by a median 1.3%, and by at most 20%. In seven null tests, in which the guest was the host's own atom in a shaken supercell, the resistance came within 1.5% of the clean boundary's, and our margin for a real change is twice that. Without the refined run, what the guests add in the main method moved by a median 0.2% of the clean boundary's resistance, and by at most 3%, in 51 cells of 19 cases. A null test at copper's coherent twin was then 3.6% off, so without that run the margin is 7% at a boundary that reflects under a tenth.", "lab_check": "We found no usable measurement of what a known amount of an impurity adds to a boundary's resistance. On elemental metals' clean boundaries this method missed its lab check, as in earlier studies, since real polycrystals resisted up to several times as much.", "the_dilute_site": {"about": "In r²SCAN, PBEsol and RPBE, on r²SCAN's structures, scaled to each method's lattice, at a fixed length and at 0 K. A negative energy favours the boundary over the guest's lowest site in the bulk. In 20 tests, twice the area moved such an energy by about 0.04 eV on average (3 to 6% of the mean size), and by 0.2 eV at most. The lab check above isn't of these energies.", "sort": "in place of Mo", "distance_from_the_boundary's_plane_A": 0.65, "segregation_energy_eV": {"r²SCAN": -1.15, "PBEsol": -1.14, "RPBE": -1.17}}, "by_coverage": [{"guests_per_nm2": 1.12, "guests'_spacing_along_their_rows_and_between_those_A": [9.5, 9.4], "doubts": ["Some of these results are doubtful; see the notes after them."], "results": {"r²SCAN": {"specific_resistance_fOhm_m2": 0.877, "conductance_per_fOhm_m2": 0.5838, "perfect_crystal's_ballistic_conductance_per_fOhm_m2": 1.2, "percent_of_channels_reflected": 51.2, "program's_estimate_of_the_k_sum's_error_in_the_conductance_percent": 0.8}, "PBEsol": {"specific_resistance_fOhm_m2": 0.839, "conductance_per_fOhm_m2": 0.6075, "perfect_crystal's_ballistic_conductance_per_fOhm_m2": 1.24, "percent_of_channels_reflected": 50.9, "program's_estimate_of_the_k_sum's_error_in_the_conductance_percent": 0.8}, "LAK": {"specific_resistance_fOhm_m2": 0.921, "conductance_per_fOhm_m2": 0.5589, "perfect_crystal's_ballistic_conductance_per_fOhm_m2": 1.15, "percent_of_channels_reflected": 51.5, "program's_estimate_of_the_k_sum's_error_in_the_conductance_percent": 0.9}}, "clean_boundary's_specific_resistance_fOhm_m2": {"r²SCAN": 0.894, "PBEsol": 0.846, "LAK": 0.944}, "added_resistance_fOhm_m2": {"r²SCAN": -0.017, "PBEsol": -0.007, "LAK": -0.024}, "added_as_percent_of_the_clean": {"r²SCAN": -2, "PBEsol": -1, "LAK": -3}, "agreement": "The change is within our margin of 3% in every method.", "in_r²SCAN": {"guest's_neighbours_within_1.25_times_its_shortest_bonds_A": {"Mo": [2.83, 2.83, 2.9, 2.9, 2.93, 2.93, 3.08, 3.19, 3.23, 3.26, 3.28, 3.44, 3.47]}, "widening_over_the_clean_boundary_A": 0.05, "grains'_slide_from_the_start_A": 0.04, "largest_change_in_a_distance_under_3.5_A_from_the_start_A": 0.04, "guest's_Bader_charge_e": -0.05}, "notes_on_the_results": {"doubts": ["In r²SCAN and PBEsol and LAK this cell or the clean one lacks the second, refined self-consistent run, so their difference is less sure."]}}, {"guests_per_nm2": 3.36, "guests'_spacing_along_their_rows_and_between_those_A": [4.5, 6.7], "doubts": ["Some of these results are doubtful; see the notes after them."], "results": {"r²SCAN": {"specific_resistance_fOhm_m2": 1.11, "conductance_per_fOhm_m2": 0.5141, "perfect_crystal's_ballistic_conductance_per_fOhm_m2": 1.2, "percent_of_channels_reflected": 57.1, "program's_estimate_of_the_k_sum's_error_in_the_conductance_percent": 0.8}, "PBEsol": {"specific_resistance_fOhm_m2": 1.05, "conductance_per_fOhm_m2": 0.5394, "perfect_crystal's_ballistic_conductance_per_fOhm_m2": 1.24, "percent_of_channels_reflected": 56.4, "program's_estimate_of_the_k_sum's_error_in_the_conductance_percent": 0.8}, "LAK": {"specific_resistance_fOhm_m2": 1.19, "conductance_per_fOhm_m2": 0.4857, "perfect_crystal's_ballistic_conductance_per_fOhm_m2": 1.15, "percent_of_channels_reflected": 57.8, "program's_estimate_of_the_k_sum's_error_in_the_conductance_percent": 0.6}}, "clean_boundary's_specific_resistance_fOhm_m2": {"r²SCAN": 0.894, "PBEsol": 0.846, "LAK": 0.944}, "added_resistance_fOhm_m2": {"r²SCAN": 0.217, "PBEsol": 0.2, "LAK": 0.245}, "added_as_percent_of_the_clean": {"r²SCAN": 24, "PBEsol": 24, "LAK": 26}, "agreement": "All 3 methods with a value have it raise the resistance, by 24% to 26%.", "in_r²SCAN": {"guest's_neighbours_within_1.25_times_its_shortest_bonds_A": {"Mo": [2.83, 2.83, 2.9, 2.9, 2.91, 2.91, 3.12, 3.27, 3.28, 3.34, 3.37, 3.39, 3.41]}, "widening_over_the_clean_boundary_A": 0.14, "grains'_slide_from_the_start_A": 0.23, "largest_change_in_a_distance_under_3.5_A_from_the_start_A": 0.18, "guest's_Bader_charge_e": -0.08}, "notes_on_the_results": {"doubts": ["In r²SCAN and PBEsol and LAK this cell or the clean one lacks the second, refined self-consistent run, so their difference is less sure.", "In the transmission's longer slab r²SCAN leaves a force of 0.10 eV/Å on a relaxed atom."]}}], "the_boundary": {"about": "In r²SCAN, for the clean boundary in the periodic bicrystal. A bond joins atoms within 3.8 Å. An atom is disturbed if its neighbours lie, as a root mean square, over a tenth of the shortest bond from their places in either grain.", "lattice_constants_A": [3.151, 3.151, 3.151], "energy_J_m2": 2.258, "excess_volume_A3_per_A2": 0.25, "repeat's_area_A2": 29.8, "the_boundary's_plane_is": "no mirror or glide plane", "disturbed_atoms_per_nm2": 33.6, "net_bonds_missing_per_nm2": 13.4, "shortest_distances_A": {"bicrystal": {"Mo–Mo": 2.41}, "bulk": {"Mo–Mo": 2.73}}}, "structure_at_3.36_guests_per_nm2": {"guest's_place_among_the_atoms_between_counted_from_0": 18, "repeat_in_the_plane_A": [[4.4559, 0.0, 0.0], [2.2279, 6.6838, 0.0]], "lower_crystal": {"fills_the_heights_below_A": 3.036, "vectors_A": [[-4.4559, 0.0, 0.0], [-2.2279, -6.6838, 0.0], [-2.2279, -1.4853, 0.5251]], "atoms_A": [["Mo", 2.228, 1.358, 6.449]]}, "atoms_between_A": [["Mo", 4.456, 3.582, 3.303], ["Mo", 2.228, 2.103, 3.826], ["Mo", 4.456, 0.617, 4.347], ["Mo", 4.456, 5.822, 4.866], ["Mo", 2.228, 4.336, 5.405], ["Mo", 4.456, 2.847, 5.922], ["Mo", 2.228, 1.359, 6.443], ["Mo", 2.228, 6.562, 6.973], ["Mo", 4.456, 5.07, 7.512], ["Mo", 2.228, 3.581, 8.009], ["Mo", 4.456, 2.104, 8.553], ["Mo", 2.228, 0.616, 9.074], ["Mo", 2.228, 5.808, 9.592], ["Mo", 4.456, 4.345, 10.125], ["Mo", 2.228, 2.848, 10.656], ["Mo", 4.456, 1.407, 11.095], ["Mo", 4.457, 6.521, 11.69], ["Mo", 2.229, 5.049, 12.107], ["Sn", 4.457, 3.778, 13.485], ["Mo", 4.457, 0.661, 13.471], ["Mo", 2.229, 2.03, 13.469], ["Mo", 2.229, 5.056, 14.838], ["Mo", 4.457, 6.534, 15.249], ["Mo", 4.457, 1.414, 15.843], ["Mo", 2.23, 2.858, 16.287], ["Mo", 4.457, 4.354, 16.821], ["Mo", 2.23, 5.819, 17.349], ["Mo", 2.23, 0.625, 17.871], ["Mo", 4.458, 2.115, 18.39], ["Mo", 2.23, 3.592, 18.94], ["Mo", 4.458, 5.085, 19.429], ["Mo", 2.23, 6.574, 19.971], ["Mo", 2.23, 1.372, 20.496], ["Mo", 4.458, 2.854, 21.025], ["Mo", 2.23, 4.343, 21.531], ["Mo", 4.458, 5.821, 22.072]], "upper_crystal": {"fills_the_heights_above_A": 22.33, "vectors_A": [[4.4559, 0.0, 0.0], [2.2279, 6.6838, 0.0], [2.2279, 1.4853, 0.5251]], "atoms_A": [["Mo", 4.458, 5.081, 19.441]]}}, "run_times": ["r²SCAN relaxation between two leads, in our DFT code (63 atoms): 13 s on one H200.", "r²SCAN relaxation of a bicrystal and its third vector, in our DFT code, 2 runs (144 atoms): 137 to 408 s each on 32 vCPUs (AMD EPYC 9755, Intel Xeon).", "r²SCAN relaxation between two leads, in our DFT code, 2 runs (62 to 186 atoms): 201 to 985 s each on 32 vCPUs (Intel Xeon).", "r²SCAN transmission in our DFT code, 2 runs (94 to 282 atoms): 1,096 to 20,108 s each on 32 vCPUs (AMD EPYC).", "PBEsol transmission in our DFT code, 2 runs (94 to 282 atoms): 733 to 9,283 s each on 32 vCPUs (AMD EPYC).", "LAK transmission in our DFT code, in which at least one calculation stopped for want of memory: 478 s on 32 vCPUs (AMD EPYC).", "LAK transmission in our DFT code, 2 runs (95 to 282 atoms): 82 to 762 s each on one H100.", "r²SCAN transmission in our DFT code (95 atoms): 70 s on one H100.", "PBEsol transmission in our DFT code (95 atoms): 64 s on one H100.", "r²SCAN relaxation of a bicrystal and its third vector, in our DFT code, 2 runs (48 atoms): 118 to 133 s each on 16 vCPUs (Intel Xeon).", "LAK transmission in our DFT code (94 atoms): 2,708 s on 32 vCPUs (Intel Xeon)."]}